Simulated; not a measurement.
{"formula": "Au2Al2Sn", "space_group": "P6_3/mmc", "property": "surface energy and work function", "of": {"face": "(1 0 -1 1)", "terminations": ["AlSn, with Au at 0.74 Å beneath it as cut", "Au, with Al at 0.71 Å beneath it as cut"]}, "method": {"name": "r²SCAN on a slab", "program": "dft", "known_error": "In our r²SCAN tests, work functions were 0.2 eV too low on average and up to 0.7 (37 faces of 16 crystals), and five elements' mean surface energies within 21% of measurement; compounds' are untested."}, "notes": ["The surface stress is rough: in our test on one face of a metal, it went from 0.8 to 1.9 N/m with the mesh and the thickness.", "The cut isn't flat, but goes round some atoms.", "The slab's two sides differ, so its energy and stress are their means, and any pair of numbers is in the order of the terminations.", "The slab is bare and stoichiometric. A learned potential (PET-OMat) chose its cut and starting positions, from which r²SCAN relaxed it, with its middle held. A reconstruction may have been missed, and no other thickness was tried.", "The values leave out spin–orbit coupling."], "structure": {"cell": {"a": 4.252, "c": 12.71}, "sites": [["Au", "4f", "1/3", "2/3", 0.1334], ["Al", "4f", "1/3", "2/3", 0.5665], ["Sn", "2b", 0, 0, 0.25]], "relaxed_in": "r²SCAN", "starting_structure": "a calculated one, made by putting other elements into a structure from the Materials Project or the Crystallography Open Database and relaxing it with the learned potential PET-OMat", "slab": {"atoms": 30, "thickness_A": 10.6, "surface_cell": {"a": 4.25, "b": 13.4, "gamma": 80.9}}}, "values": {"mean_surface_energy_J_per_m2": 0.97, "work_function_eV": [4.33, 4.29], "mean_tensile_surface_stress_averaged_over_directions_N_per_m": 0.0, "outer_atoms_move_out_from_slab_middle_A": [{"Sn": -0.01, "Al": -0.32}, {"Au": -0.3}]}, "ground_state": {"method": "r²SCAN", "program": "dft", "energy_above_hull_meV_per_atom": 9, "magnetic_order": "none"}, "notes_on_the_results": {"notes": ["The cut breaks 12.4 Al–Sn (3.39 Å), 8.9 Au–Sn (2.87 Å), 7.1 Au–Al (2.60 Å), 3.6 Al–Al (2.98 Å) and 1.8 Au–Au (2.96 Å) bonds per nm², for the two new faces together."]}, "run_times": {"this_property": ["The learned potential PET-OMat, first guess at the structure, which DFT may not use (10 atoms): 7 s on 4 vCPUs (Intel Xeon).", "The learned potential PET-OMat, screening and relaxations of candidate slabs, 3 runs (at most 112 atoms): from 58 s (1 face) to 5.5 min (15 faces) on 16 vCPUs (AMD EPYC), summing to 7.6 min.", "r²SCAN relaxation in a fixed cell, 4 runs (cell with vacuum): from 15 s (10 atoms, 81 k-points, 4 steps) to 1.7 min (30 atoms, 27 k-points, 5 steps) on 16 vCPUs (Intel Xeon), summing to 3.7 min.", "r²SCAN single point, 4 runs (10 atoms): from 27 s (169 k-points, cell with vacuum) to 3.1 min (1,235 k-points) on 4 vCPUs (Intel Xeon), summing to 5.7 min.", "r²SCAN single point, 4 runs: from 21 s (20 atoms, 624 k-points) to 2.3 min (30 atoms, 65 k-points, cell with vacuum) on 16 vCPUs, summing to 4.0 min.", "Together these used 4.5 vCPU-hours.", "These runs were for 4 cuts of its faces together."]}}